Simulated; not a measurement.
{"formula": "Ac3NiGa2O9", "space_group": "P-3m1", "property": "relaxed structure and formation energy", "method": {"name": "r²SCAN+U (U = 2.4 eV on Ni)", "program": "dft", "known_error": "On oxides and halides with a U in our tests, it missed measured formation enthalpies by 0.03 eV per atom and volumes by 1% on average."}, "notes": ["A learned potential took the relaxation's first steps, and DFT finished it. No distortion of lower symmetry was looked for, except any that an order of spins or orbitals brings, so the crystal may be unstable against one.", "The values with spin–orbit coupling rest on a further run, with no atom moved and the spins started along c. All the others leave it out.", "The hull is built from a list of measured and predicted phases of these elements, in the same method. Most of those were relaxed by a learned potential and then loosely by DFT, which in a few left the potential's cell as it was.", "The energies of the metals with a U, and of O₂, F₂ and Cl₂, each have a shift that is fitted to measured formation enthalpies.", "The states at the Fermi level are averaged over about 0.1 eV.", "A label such as Ac1 counts that element's sites, in the structure's order.", "The formation energy is relative to Ni's fitted energy, α-Ga, fcc Ac and O₂'s fitted energy.", "Our list of phases has no other structure of this formula, so none was compared.", "Actinium has no stable isotope, so this crystal is radioactive.", "r²SCAN+U can choose the wrong magnetic order, or give one to a crystal that really has none."], "caution": "Some of these results are doubtful; see the notes after them.", "structure": {"cell": {"a": 5.559, "c": 6.824}, "sites": [["Ni", "1a", 0, 0, 0], ["Ga", "2d", "1/3", "2/3", 0.3361], ["Ac", "1b", 0, 0, 0.5], ["Ac", "2d", "1/3", "2/3", 0.839], ["O", "3f", 0.5, 0, 0.5], ["O", "6i", 0.1674, 0.8326, 0.1663]], "relaxed_in": "r²SCAN+U (U = 2.4 eV on Ni)", "before_relaxation": {"source": "a calculated one from the Alexandria database", "space_group": "P-3m1", "cell": {"a": 5.606, "c": 6.882}, "sites": [["Ni", "1a", 0, 0, 0], ["Ga", "2d", "1/3", "2/3", 0.336], ["Ac", "1b", 0, 0, 0.5], ["Ac", "2d", "1/3", "2/3", 0.8395], ["O", "3f", 0.5, 0, 0.5], ["O", "6i", 0.1677, 0.8323, 0.1666]]}}, "values": {"formation_energy_eV_per_atom": -2.841, "energy_above_hull_meV_per_atom": 20, "band_gap_eV": 0.0, "states_at_fermi_level_per_eV_per_atom": 0.08, "unenhanced_sommerfeld_coefficient_mJ_per_K2_per_mol_of_atoms": 0.18, "density_g_per_cm3": 9.3, "volume_Å3_per_atom": 12.18, "magnetic_order": "ferromagnetic", "kind_of_order_is_decided_in_this_method": true, "net_moment_μB_per_formula_unit": 1.0, "formation_energy_with_spin_orbit_eV_per_atom": -2.836, "band_gap_with_spin_orbit_eV": 0.0, "states_at_fermi_level_with_spin_orbit_per_eV_per_atom": 0.08, "dimensions_of_bonding": 3, "is_polar": false, "nearest_neighbours_Å": {"Ga–O": 1.96, "Ni–O": 1.97, "Ac–O": 2.75}, "neighbours": {"Ni": "6 O at 1.97 Å [NiO₆ octahedron]", "Ga": "6 O (3 at 1.96 and 3 at 1.97 Å) [GaO₆ octahedron]", "Ac1": "12 O (6 at 2.78 and 6 at 2.79 Å) [AcO₁₂ cuboctahedron]", "Ac2": "12 O (3 at 2.75, 6 at 2.78 and 3 at 2.82 Å) [AcO₁₂ cuboctahedron]", "O1": "2 Ga at 1.96 Å (180° apart) and 4 Ac (2 at 2.78 and 2 at 2.82 Å)", "O2": "1 Ni at 1.97 Å, 1 Ga at 1.97 Å (Ni–O–Ga 179°) and 4 Ac (1 at 2.75, 2 at 2.78 and 1 at 2.79 Å)"}, "shortest_distances_of_other_pairs_Å": {"Ga–Ac": 3.39, "Ni–Ac": 3.39, "Ac–Ac": 3.89, "Ga–Ga": 3.91, "Ni–Ga": 3.94}, "lowest_mixture_of_other_formulas": [{"formula": "AcGaO3", "space_group": "Pm-3m", "share_of_atoms": 0.667, "formation_energy_eV_per_atom": -3.052, "structure_is_from": "the Materials Project"}, {"formula": "AcNiO3", "space_group": "Pm-3m", "share_of_atoms": 0.333, "formation_energy_eV_per_atom": -2.481, "structure_is_from": "the Materials Project"}], "energy_above_that_mixture_meV_per_atom": 20}, "notes_on_the_results": {"notes": ["Through its 6 O, Ni shares faces with 8 Ac, and corners with 6 Ga. Through its 6 O, Ga shares faces with 8 Ac, and corners with 3 Ni and 3 Ga (Ga–O–Ga 180°). Through its 12 O, Ac1 shares faces with 2 Ni, 6 Ga and 6 Ac, and corners with 12 Ac. Through its 12 O, Ac2 shares faces with 3 Ni, 5 Ga and 6 Ac, and corners with 12 Ac.", "The Ni ions lie on a symmetry axis and, by a rough count from the net moment, may have their d level partly filled, and no run started from a Jahn–Teller distortion that alternates from ion to ion. So r²SCAN+U could have missed a gap that needs such a distortion, or an order of the orbitals or charges.", "Occupations of the d shells' natural orbitals, out of 1 for each spin, with U = 2.4 eV on Ni: Ni, majority 1.00 × 3, 0.86 × 2 and minority 0.99 × 3, 0.23 × 2.", "The electrons with a U may settle in several states, and this is the lowest that a search found in this cell.", "Its Fermi level lies about 0.5 eV below a gap of about 2.0 eV, with 1 hole between them for every 15 atoms.", "The crystal comes out as a metal with its U, which suits insulators: a U favours moments, and an order of charges or orbitals that would open a gap can be missed."]}, "run_times": {"relaxation_and_ground_state": ["The learned potential PET-OMat, first guess at the structure, which DFT may not use (15 atoms): 8 s on 4 vCPUs (AMD EPYC).", "r²SCAN+U single point, 16 runs (15 atoms): from 14 s (135 k-points, light settings) to 63 s (4×4×4 k-mesh, spin-polarised) on 4 vCPUs, summing to 8.7 min.", "r²SCAN+U single point, 6 runs (spin-polarised): from 19 s (30 atoms, 72 k-points, light settings) to 2.2 min (60 atoms, 60 k-points, light settings) on 16 vCPUs, summing to 4.6 min.", "r²SCAN+U search for the lowest filling of the orbitals, 2 runs (15 atoms, 18 k-points, spin-polarised, light settings): 14 to 18 s each on 4 vCPUs.", "r²SCAN+U relaxation (15 atoms, 288 k-points, spin-polarised, 5 steps): 85 s on 16 vCPUs (Intel Xeon).", "r²SCAN+U single point with band energies, 2 runs (15 atoms, 486 k-points, spin-polarised): 18 s (bands at 8 k-points) and 80 s (bands at 131 k-points) on 16 vCPUs.", "r²SCAN+U single point with density of states (15 atoms, 135 k-points, 1,080-point k-mesh for the density of states, spin-polarised): 15 s on 16 vCPUs (AMD EPYC).", "r²SCAN+U+SOC single point with density of states (15 atoms, 135 k-points, 1,080-point k-mesh for the density of states): 4.4 min on 16 vCPUs (Intel Xeon).", "Together these used 3.9 vCPU-hours."]}}